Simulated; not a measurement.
{"formula": "AgAu6Sn", "space_group": "Amm2", "property": "relaxed structure and formation energy", "method": {"name": "r²SCAN", "program": "dft", "known_error": "On alloys and other crystals with few anions or none in our tests, it missed measured formation enthalpies by 0.05 eV per atom and volumes by 1.5% on average. Its competing phases and elements may have used any of our builds. Put on one zero, their energies agreed within 0.13 meV per atom in nine of ten, but about one magnetic run in fifty ended in another state."}, "notes": ["A learned potential took the relaxation's first steps, and DFT finished it. No distortion of lower symmetry was looked for, except any that an order of spins or orbitals brings, so the crystal may be unstable against one.", "The values with spin–orbit coupling rest on a further run, with no atom moved. All the others leave it out.", "The hull is built from a list of measured and predicted phases of these elements, in the same method. Most of those were relaxed by a learned potential and then loosely by DFT, which in a few left the potential's cell as it was.", "In our tests the cohesive energies of 22 transition metals missed by 0.4 eV per atom on average, and a compound carries its elements' errors in proportion.", "The states at the Fermi level are averaged over about 0.1 eV.", "A label such as Au1 counts that element's sites, in the structure's order.", "The formation energy is relative to fcc Ag, fcc Au and grey Sn.", "r²SCAN puts grey tin, the reference for Sn, about 0.1 eV per atom too far below white tin, the metal (against the real difference in Mehl et al., arXiv:2010.07168). So a metal's formation energy can be about 0.1 eV too high for each Sn atom, as our fit to measured intermetallics also finds, with a wide scatter. That changes its energy above the hull only where elemental Sn is a competing phase."], "caution": "Some of these results are doubtful; see the notes after them.", "structure": {"cell": {"a": 4.273, "b": 8.045, "c": 8.458}, "sites": [["Ag", "2a", 0, 0, 0], ["Au", "2a", 0, 0, 0.4843], ["Au", "2b", 0.5, 0, 0.2388], ["Au", "4d", 0, 0.2509, 0.2406], ["Au", "4e", 0.5, 0.2446, 0.9858], ["Sn", "2b", 0.5, 0, 0.7328]], "relaxed_in": "r²SCAN", "before_relaxation": {"source": "a calculated one from the Alexandria database", "space_group": "Amm2", "cell": {"a": 4.235, "b": 8.346, "c": 8.465}, "sites": [["Ag", "2a", 0, 0, 0], ["Au", "2a", 0, 0, 0.4887], ["Au", "2b", 0.5, 0, 0.2428], ["Au", "4d", 0, 0.2485, 0.2422], ["Au", "4e", 0.5, 0.2444, 0.9889], ["Sn", "2b", 0.5, 0, 0.7365]]}}, "values": {"formation_energy_eV_per_atom": -0.01, "energy_above_hull_meV_per_atom": 53, "cohesive_energy_eV_per_atom": 3.34, "band_gap_eV": 0.0, "states_at_fermi_level_per_eV_per_atom": 0.31, "unenhanced_sommerfeld_coefficient_mJ_per_K2_per_mol_of_atoms": 0.72, "density_g_per_cm3": 16.09, "volume_Å3_per_atom": 18.17, "magnetic_order": "none", "formation_energy_with_spin_orbit_eV_per_atom": -0.004, "band_gap_with_spin_orbit_eV": 0.0, "states_at_fermi_level_with_spin_orbit_per_eV_per_atom": 0.31, "dimensions_of_bonding": 3, "is_polar": true, "nearest_neighbours_Å": {"Ag–Au": 2.87, "Au–Au": 2.89, "Au–Sn": 2.91}, "neighbours": {"Ag": "10 Au at 2.87 to 2.97 Å and 2 Sn at 3.11 Å [cuboctahedron]", "Au1": "10 Au at 2.89 to 2.98 Å and 2 Sn at 3.00 Å [cuboctahedron]", "Au2": "10 Au at 2.91 to 2.98 Å and 2 Ag at 2.94 Å [cuboctahedron]", "Au3": "2 Ag at 2.87 and 2.97 Å, 8 Au at 2.89 to 3.04 Å and 2 Sn at 2.93 Å [cuboctahedron]", "Au4": "2 Ag at 2.91 Å, 8 Au at 2.91 to 3.04 Å and 2 Sn at 2.91 and 2.93 Å [cuboctahedron]", "Sn": "10 Au (2 at 2.91, 6 at 2.93 and 2 at 3.00 Å) and 2 Ag at 3.11 Å [cuboctahedron]"}, "lowest_mixture_of_other_formulas": [{"formula": "AgAu8", "space_group": "I4/mmm", "share_of_atoms": 0.45, "formation_energy_eV_per_atom": -0.028, "structure_is_from": "Alexandria"}, {"formula": "AgAu3", "space_group": "Pm-3m", "share_of_atoms": 0.3, "formation_energy_eV_per_atom": -0.06, "structure_is_from": "the Materials Project"}, {"formula": "AuSn", "space_group": "P6_3/mmc", "share_of_atoms": 0.25, "formation_energy_eV_per_atom": -0.13, "structure_is_from": "the Materials Project"}], "energy_above_that_mixture_meV_per_atom": 53}, "notes_on_the_results": {"notes": ["Another structure of this formula, one from Alexandria in space group P-6m2, lies 22 meV per atom below the crystal. That structure has a formation energy of −0.032 eV per atom and 18.1 Å³ per atom, and is listed with 8 atoms in its primitive cell. On its own mesh of k-points, that structure's gap is zero in r²SCAN.", "No lower state came from starting with parallel spins."]}, "run_times": {"relaxation_and_ground_state": ["The learned potential PET-MAD, first guess at the structure, which DFT may not use (8 atoms): 15 s on 4 vCPUs (AMD EPYC).", "r²SCAN single point, 5 runs (8 atoms): from 17 s (64 k-points, spin-polarised) to 38 s (216 k-points, spin-polarised, light settings) on 4 vCPUs (Intel Xeon), summing to 2.4 min.", "r²SCAN relaxation (8 atoms, 250 k-points, 7 steps): 9 s on 16 vCPUs (AMD EPYC).", "r²SCAN single point with band energies (8 atoms, 300 k-points, bands at 240 k-points): 22 s on 16 vCPUs (Intel Xeon).", "r²SCAN single point with density of states (8 atoms, 128 k-points, 1,024-point k-mesh for the density of states): 56 s on 4 vCPUs (Intel Xeon).", "r²SCAN+SOC single point with density of states (8 atoms, 128 k-points, 1,024-point k-mesh for the density of states): 56 s on 16 vCPUs (Intel Xeon).", "Together these used 38 vCPU-minutes."]}}